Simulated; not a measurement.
{"formula": "Pd2ZrSe3", "space_group": "P2_1/m", "property": "plasma frequency and Fermi velocity", "method": {"name": "r²SCAN+rVV10", "program": "The DFT code and BoltzTraP2 26.3.1", "known_error": "In our tests on 28 metals, its plasma frequencies missed the measured ones by 13% in the median and were mostly too high, most of all in the magnets Fe and FeSn, at 1.7 and 2.6 times the measured."}, "notes": ["BoltzTraP2 interpolated the bands from 579 irreducible k-points. The sums over the Fermi surface are at 300 K, without spin–orbit coupling. The plasma frequency is Drude's, unscreened. All electrons are taken to have one mean free path λ, which isn't calculated. Correlations that make electrons heavier are left out."], "structure": {"cell": {"a": 6.89, "b": 3.859, "c": 9.899, "beta": 96}, "sites": [["Pd", "2e", 0.0796, 0.25, 0.4179], ["Pd", "2e", 0.5856, 0.25, 0.085], ["Zr", "2e", 0.2124, 0.25, 0.7073], ["Se", "2e", 0.5754, 0.25, 0.8203], ["Se", "2e", 0.7094, 0.25, 0.4867], ["Se", "2e", 0.9616, 0.25, 0.1621]], "relaxed_in": "r²SCAN+rVV10", "starting_structure": "a calculated one from the Alexandria database"}, "values": {"plasma_frequency_eV": 2.58, "rms_fermi_velocity_1e5_m_per_s": 2.97, "resistivity_times_mean_free_path_1e-16_ohm_m2": 23.2, "lowest_plasma_frequency_eV": 1.35, "highest_plasma_frequency_eV": 3.74, "resistivity_times_mean_free_path_along_best_axis_1e-16_ohm_m2": 11.9, "resistivity_times_mean_free_path_along_worst_axis_1e-16_ohm_m2": 73.4}, "ground_state": {"method": "r²SCAN+rVV10", "program": "dft", "energy_above_hull_meV_per_atom": 149, "magnetic_order": "none"}, "notes_on_the_results": {"notes": ["The plasma frequency is 3.74 eV along b, 2.03 at 2° from the normal to the bc plane and 1.35 at 2° from c, with a root mean square of 2.58. On their own k-mesh, these sums have 0.63 states per eV and atom at the Fermi level.", "The resistivity times λ is 11.9 × 10⁻¹⁶ Ω m² along b, 31.8 at 3° from the normal to the bc plane and 73.4 at 3° from c, with a harmonic mean of 23.2."]}, "run_times": {"this_property": ["r²SCAN+rVV10 single point with band energies, 5 runs (12 atoms, 168 k-points): from 16 s (bands at 320 k-points) to 54 s (bands at 579 k-points) on 16 vCPUs, summing to 2.1 min.", "BoltzTraP2, band interpolation and Boltzmann transport, 3 runs (12 atoms, 6 bands): from 2 s (88 irreducible k-points) to 3 s (579 irreducible k-points) on 4 vCPUs (Intel Xeon), summing to 8 s.", "Together these used 35 vCPU-minutes."]}}